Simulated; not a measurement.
{"material": "amorphous La₃₆Hf₃₅Ta₂₉ oxide", "family": "amorphous high-κ oxides", "design": {"base": "Ta", "second": "Hf", "second_percent": 35, "third": "La", "third_percent": 36, "fourth": null, "fourth_percent": 0, "nitrogen": 0}, "nominal_atomic_percent": {"Hf": 11.8, "La": 12.14, "O": 66.27, "Ta": 9.78}, "method": "One cell of this glass, which learned potentials quenched from the melt and DFT then relaxed. One cell's values scatter about the glass's. Springs kept the hot anions from pairing. So fast a quench leaves more disorder than a real glass has, and the composition may really crystallise or unmix. VASP then calculated the cells in r²SCAN+rVV10 at one k-point, without spin. A cell counts as relaxed if no force is over 0.15 eV/Å. A learned potential proposes how the ions follow a strain or a field, and directions in which it slides are pinned. That can leave one cell's modulus a fifth too high. The moduli are Voigt's averages, an upper bound. Neighbours are counted within 1.32 times the cation's usual distance to its three nearest anions, and their means are over the cations. The mean bond length averages each kind of bond's median. The formation energy is from the elements' crystals and molecules, whose runs had their own cutoff and k-meshes, with no correction. The electrons' responses are plain r²SCAN's. The spectrum is of independent electrons on a finer mesh, with the empty bands raised by HSE06's shift. Tauc's line is fitted where α is 30,000 to 200,000 per cm, and no gap is given where it ends well below the cells' lowest transitions. The index is at 633 nm, from ε∞ in a finite field, with that spectrum's dispersion.", "check_against_measurements": {"summary": "Against measurements on dense films and bulk glasses of oxides and oxynitrides, this method's mean error, and its root-mean-square error in a change, were: density 1% low and 5% (45 cases); Young's modulus 18% low and 21% (29 cases); index 1% high and 3% (34 cases); dielectric constant κ 3% low and 37% (76 cases); Tauc gap 13% low and 23% (31 cases, and 1 with no value). Over amorphous materials of all sorts, they were 1% high and 2% for 50 bond lengths, and 1% high and 13% for 53 coordination numbers. No formation energy or thermal conductivity was compared.", "properties": {"density": {"bar": "met", "least_change_taken_as_resolved": "12%"}, "Young's modulus": {"bar": "missed, with an error in a change of 21% (23% among films), against a bar of 11% and 64% for predicting no change", "least_change_taken_as_resolved": "26%"}, "refractive index": {"bar": "missed, with an error in a change of 4.1% among films, against a bar of 3.5% and 19% for predicting no change", "least_change_taken_as_resolved": "7%"}, "dielectric constant κ": {"bar": "missed, with an error in a change of 37% (45% among films), against a bar of 15% and 90% for predicting no change", "least_change_taken_as_resolved": "57%"}, "Tauc gap": {"bar": "missed, with an error in a change of 23%, against a bar of 9% and 39% for predicting no change", "least_change_taken_as_resolved": "26%"}, "mean bond length": {"bar": "missed, with an error in a change of 2.7% among films, against a bar of 2% and 22% for predicting no change", "least_change_taken_as_resolved": "4%"}, "mean coordination number": {"bar": "missed, with an error in a change of 13% (15% among films), against a bar of 10% and 69% for predicting no change", "least_change_taken_as_resolved": "17%"}}}, "known_limit": "In the comparison with measurements, five of nine films with much La or Zr had a calculated κ of 1.6 to 1.8 times the measured one, though two of LaLuO₃ had a third too little. So a rise in κ that comes from adding either may not be real.", "atoms_in_the_cell": {"Hf": 12, "La": 12, "O": 67, "Ta": 10}, "density_g_per_cm3": 7.834, "youngs_modulus_gpa": 102.216, "mean_coordination": 6.441, "mean_bond_length_angstrom": 2.243, "formation_energy_ev_per_atom": -3.56, "bulk_modulus_gpa": 100.674, "shear_modulus_gpa": 38.404, "failures": [], "structure_from_the_learned_potential": {"cubic_cell_side_angstrom": 11.266, "positions_angstrom": {"Hf": [[10.043, 1.857, 8.419], [10.572, 4.532, 6.595], [7.645, 11.044, 6.522], [10.646, 10.733, 3.672], [8.86, 2.034, 4.718], [10.529, 6.191, 9.418], [5.594, 6.187, 11.196], [9.328, 9.302, 8.827], [1.301, 9.816, 6.768], [7.704, 6.694, 7.626], [6.701, 9.24, 10.762], [9.951, 8.126, 5.684]], "La": [[4.537, 9.636, 4.46], [1.222, 3.175, 10.617], [10.596, 4.624, 2.266], [2.128, 6.863, 0.843], [4.541, 0.727, 0.14], [5.116, 2.374, 5.058], [1.257, 1.885, 5.058], [1.768, 6.379, 4.728], [4.607, 9.005, 8.155], [1.089, 10.422, 10.199], [9.418, 8.127, 1.431], [9.713, 1.119, 0.795]], "O": [[5.877, 10.231, 6.539], [10.064, 2.48, 6.336], [5.725, 0.383, 3.878], [8.79, 3.276, 1.1], [4.426, 7.293, 4.695], [0.134, 2.737, 1.181], [5.401, 3.509, 2.841], [4.699, 2.007, 8.976], [5.177, 4.055, 6.99], [5.735, 6.746, 7.236], [3.921, 5.541, 9.594], [7.716, 1.74, 2.9], [9.693, 7.369, 7.808], [6.352, 2.188, 0.406], [2.37, 7.889, 8.786], [10.587, 3.869, 8.561], [11.245, 9.826, 8.339], [10.919, 1.156, 10.079], [7.986, 7.321, 5.627], [6.455, 5.159, 4.769], [7.026, 4.862, 0.853], [8.924, 9.496, 6.737], [0.665, 8.098, 6.03], [9.955, 5.05, 11.071], [2.33, 8.273, 3.016], [8.768, 0.269, 8.18], [3.135, 9.311, 6.176], [3.15, 6.019, 6.784], [6.48, 10.581, 1.147], [3.02, 2.445, 3.504], [10.399, 7.976, 10.25], [2.463, 1.158, 10.192], [0.062, 10.909, 5.677], [2.756, 3.57, 8.529], [8.586, 2.641, 9.766], [7.278, 1.75, 5.978], [3.281, 3.143, 0.78], [8.421, 5.711, 9.305], [7.377, 8.445, 8.823], [8.895, 3.92, 4.021], [10.512, 1.525, 3.623], [6.767, 9.184, 3.576], [11.254, 6.784, 1.662], [9.027, 10.594, 2.234], [8.642, 6.309, 2.886], [4.262, 5.737, 1.313], [6.229, 4.535, 9.815], [5.063, 7.894, 10.352], [0.231, 10.519, 1.554], [7.137, 7.519, 0.507], [8.547, 5.011, 6.626], [3.34, 1.491, 6.375], [8.645, 9.953, 10.642], [1.488, 10.971, 3.703], [1.883, 5.034, 2.563], [10.2, 8.776, 3.828], [8.592, 11.19, 4.664], [3.679, 10.78, 2.058], [3.768, 4.714, 4.562], [0.953, 1.651, 7.788], [2.603, 10.764, 8.242], [5.345, 10.484, 9.873], [0.572, 5.861, 7.674], [1.201, 5.679, 10.153], [0.775, 4.162, 5.278], [2.229, 9.137, 0.398], [10.298, 6.118, 5.093]], "Ta": [[2.054, 9.931, 2.194], [7.176, 10.807, 2.919], [3.447, 3.934, 2.451], [4.723, 3.87, 8.754], [4.878, 5.838, 5.666], [8.282, 5.7, 4.587], [8.249, 4.256, 10.599], [6.936, 3.124, 1.807], [2.33, 6.099, 8.509], [2.773, 1.435, 8.203]]}}, "structure_relaxed_by_dft": {"cubic_cell_side_angstrom": 11.235, "positions_angstrom": {"Hf": [[10.017, 1.846, 8.39], [10.529, 4.516, 6.576], [7.602, 11.018, 6.498], [10.622, 10.706, 3.653], [8.84, 2.024, 4.701], [10.501, 6.201, 9.397], [5.598, 6.181, 11.171], [9.285, 9.304, 8.789], [1.29, 9.809, 6.723], [7.673, 6.681, 7.622], [6.68, 9.239, 10.738], [9.908, 8.097, 5.668]], "La": [[4.525, 9.588, 4.443], [1.2, 3.147, 10.583], [10.591, 4.611, 2.273], [2.156, 6.853, 0.828], [4.533, 0.738, 0.144], [5.095, 2.383, 5.041], [1.247, 1.893, 5.042], [1.753, 6.38, 4.717], [4.582, 8.959, 8.149], [1.075, 10.352, 10.167], [9.393, 8.108, 1.433], [9.634, 1.105, 0.751]], "O": [[5.851, 10.17, 6.52], [10.037, 2.471, 6.32], [5.72, 0.374, 3.889], [8.779, 3.285, 1.099], [4.449, 7.265, 4.66], [0.117, 2.714, 1.168], [5.374, 3.485, 2.839], [4.679, 1.989, 8.959], [5.157, 4.034, 6.965], [5.708, 6.715, 7.23], [3.932, 5.529, 9.581], [7.71, 1.723, 2.888], [9.66, 7.367, 7.784], [6.349, 2.192, 0.429], [2.359, 7.841, 8.805], [10.551, 3.853, 8.551], [11.205, 9.797, 8.278], [10.895, 1.12, 10.039], [7.938, 7.3, 5.618], [6.425, 5.101, 4.754], [7.019, 4.86, 0.852], [8.862, 9.466, 6.705], [0.652, 8.084, 6.009], [9.936, 5.064, 11.052], [2.362, 8.251, 3.014], [8.732, 0.255, 8.152], [3.119, 9.253, 6.154], [3.136, 6.005, 6.756], [6.462, 10.568, 1.142], [2.993, 2.431, 3.483], [10.396, 8.0, 10.224], [2.453, 1.124, 10.165], [0.01, 10.899, 5.663], [2.757, 3.579, 8.512], [8.577, 2.605, 9.753], [7.253, 1.754, 5.961], [3.29, 3.128, 0.757], [8.418, 5.707, 9.28], [7.348, 8.424, 8.812], [8.864, 3.907, 4.015], [10.49, 1.522, 3.612], [6.765, 9.128, 3.544], [0.016, 6.784, 1.664], [9.015, 10.566, 2.209], [8.61, 6.291, 2.859], [4.267, 5.708, 1.326], [6.241, 4.543, 9.788], [5.031, 7.89, 10.364], [0.247, 10.492, 1.563], [7.138, 7.513, 0.497], [8.52, 5.005, 6.61], [3.338, 1.469, 6.348], [8.622, 9.969, 10.609], [1.504, 10.911, 3.755], [1.869, 5.032, 2.532], [10.159, 8.756, 3.818], [8.557, 11.151, 4.639], [3.683, 10.789, 2.08], [3.742, 4.691, 4.536], [0.954, 1.668, 7.762], [2.587, 10.724, 8.205], [5.324, 10.462, 9.839], [0.56, 5.837, 7.646], [1.192, 5.643, 10.136], [0.737, 4.163, 5.219], [2.269, 9.133, 0.406], [10.251, 6.107, 5.066]], "Ta": [[2.063, 9.917, 2.201], [7.17, 10.774, 2.925], [3.439, 3.93, 2.439], [4.727, 3.858, 8.743], [4.858, 5.81, 5.655], [8.239, 5.692, 4.565], [8.241, 4.242, 10.577], [6.935, 3.142, 1.831], [2.32, 6.048, 8.492], [2.778, 1.42, 8.185]]}}, "run_times": ["melt and quench on the learned potential PET-MAD-S 1.6 (with VASP's single points, to correct its pressure), 6 runs (98 to 101 atoms): 7,842 to 12,665 s each on 4 vCPUs (AMD EPYC).", "r²SCAN+rVV10 relaxation in VASP, 6 runs (98 to 101 atoms): 483 to 2,988 s each on 16 vCPUs (AMD EPYC, Intel Xeon).", "r²SCAN response to a field in VASP, 4 runs (100 to 101 atoms): 2,156 to 4,226 s each on 16 vCPUs (AMD EPYC, Intel Xeon).", "r²SCAN+rVV10 force constants in VASP, 4 runs (100 to 101 atoms): 854 to 1,765 s each on 16 vCPUs (AMD EPYC, Intel Xeon).", "r²SCAN+rVV10 elastic constants in VASP, 6 runs (98 to 101 atoms): 1,495 to 2,175 s each on 16 vCPUs (AMD EPYC, Intel Xeon).", "HSE06 levels in VASP, 4 runs (100 to 101 atoms): 457 to 743 s each on 16 vCPUs (AMD EPYC).", "r²SCAN optical spectrum in VASP, 4 runs (100 to 101 atoms): 823 to 1,251 s each on 16 vCPUs (AMD EPYC, Intel Xeon).", "r²SCAN response to a field in VASP (again, by damped steps, as the Born charges had missed their sum rule) (100 atoms): 4,580 s on 16 vCPUs (AMD EPYC)."]}